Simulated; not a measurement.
{"reaction": "GeCl3(OiPr) → GeCl3 + OiPr", "what": "Loss of OiPr from trichloro(isopropoxy)germane as a radical, in the gas", "ligands": {"OiPr": "isopropoxo"}, "about": "Each species is calculated as one uncharged molecule in vacuum, in its lowest form found, whatever its form in a real solid, liquid or vapour. Molecules are chosen to fill series, and some have never been made.", "series": ["Loss of OiPr from MCl3(OiPr) as a radical, in the gas", "Loss of X from GeCl3X as a radical, in the gas", "Loss of OiPr from Ge(OiPr)Z3 as a radical, in the gas", "Loss of OiPr from Ge(OiPr)ₙCl₄₋ₙ as a radical, in the gas"], "method": {"program": "The DFT code, in Gaussian basis sets, with all electrons and scalar relativity (X2C).", "structures": "Shapes, conformers and spins were searched with the learned potential OrbMol-v2. The lowest few of each spin were then relaxed in PBE0-D3(BJ), which also gave the harmonic vibrations. That used x2c-TZVPPall on C and H, and the energies' basis on other atoms.", "energies": "Single points on those structures, each with a search for lower electronic states, in x2c-TZVPPall (quadruple zeta from K on) with added diffuse functions, and with no counterpoise correction. Open shells are unrestricted, and so is a singlet where that lowers it. Each species has the spin that is lowest in ωB97M-V, which is the main method. ωB97M(2) is a double hybrid.", "CCSD(T)": "On restricted Hartree–Fock orbitals, in x2c-TZVPPall, plus MP2's change on going to x2c-QZVPPall with added diffuse functions. Hf to Hg instead have cc-pwCVTZ-PP and cc-pwCVQZ-PP, with core potentials. The valence is correlated, with any shells just under it, and the rest is frozen. It isn't extrapolated to a complete basis.", "thermal_terms": "An ideal gas at 1 bar, of rigid rotors with PBE0-D3(BJ)'s unscaled harmonic vibrations. The entropy of modes under about 100 cm⁻¹ is damped by Grimme's formula. Only one conformer counts, so entropies and free energies of floppy molecules are rough. All the methods share these terms, and the spin–orbit shift.", "charges_and_bond_orders": "Intrinsic charges and spin populations come from the DFT code's own form of intrinsic atomic orbitals, and bond orders are Wiberg–Mayer indices in similar orbitals.", "spin_orbit_coupling": "Only degenerate radicals' first-order lowering is counted, from their PBE0 orbitals, or for a free atom from the DFT code's built-in PBE atom."}, "check_against_measurements": "This reaction counts as unchecked, as the check had too few cases like it. On 36 measured main-group bond enthalpies (nearly all to H, halogens or alkyls, and none of them to Ga or In), ωB97M-V is off by a mean of 10 kJ/mol (3.1%), and passes the marks that were set beforehand.", "check_of_the_search": "Of 139 random reactions that were searched again, with 2.5 times the effort and other random starts, 0 of 263 species and 2 of 32 saddles came out over 4 kJ/mol lower. The largest fall in a barrier was 41 kJ/mol (13%). The reaction enthalpies moved by a mean of 0.1 kJ/mol (0.04%). That leaves out 1 whose repeat hadn't ended.", "products_less_reactants": {"enthalpy_at_298_K_kJ_per_mol": {"ωB97M-V": 358.8, "PBE0-D3(BJ)": 342.0, "r²SCAN-D4": 335.7, "ωB97M(2)": 377.0, "CCSD(T)": 380.6}, "agreement": "The 5 values agree on its sign. They span 45 kJ/mol, or 13% of ωB97M-V's.", "its_parts_kJ_per_mol": {"ωB97M-V electronic energy": 370.2, "spin–orbit shift": 0.0, "PBE0-D3(BJ) zero-point energy": -12.2, "heating to 298 K": 0.8}, "PBE0-D3(BJ)_entropy_at_298_K_J_per_mol_K": 187, "ωB97M-V_Gibbs_energy_at_1_bar_kJ_per_mol": {"298 K": 303, "500 K": 263, "700 K": 223}, "D3(BJ)_dispersion's_part_of_PBE0's_value_kJ_per_mol": 14.0}, "the_broken_bond_in_PBE0-D3(BJ)": {"ligand": "OiPr", "distances_Å": {"Ge–O": 1.731}, "bond_order": 0.82, "relaxed_force_constant_N_per_m": 446, "ligand's_intrinsic_charge_e": -0.36, "ligand's_Bader_charge_e": -0.56, "electronic_energy_to_part_the_unrelaxed_fragments_kJ_per_mol": 364, "their_relaxation_afterwards_kJ_per_mol": {"the rest": -3, "the ligand": -9}}, "ceilings_on_the_rate": {"method": "A rough ceiling, as no path was searched: the equilibrium constant, times the rate at which the two products would rejoin if every collision of hard spheres 5 Å across did so, and at most kT/h. A barrier to rejoining, a change of spin or the need to line up makes the real rate lower, perhaps by powers of ten. It's the forward rate alone, in the high-pressure limit, so a small molecule at a reactor's pressure can be far slower, and a surface far faster. The rates aren't checked against measurements, and an error of 10 kJ/mol changes one 8-fold at 300 °C. The methods share their entropies, whose error can be tenfold too, and isn't in the spread.", "200 °C": {"log10_of_the_rate_per_s": {"ωB97M-V": -19.9, "PBE0-D3(BJ)": -18.0, "r²SCAN-D4": -17.3, "ωB97M(2)": -21.9, "CCSD(T)": -22.3}, "spread_across_methods_in_powers_of_ten": 5.0, "in_ωB97M-V": {"set_by": "the products' parting", "ΔH_kJ_per_mol": 357, "log10_of_the_prefactor_of_exp(−ΔH/RT)_per_s": 19.6}}, "300 °C": {"log10_of_the_rate_per_s": {"ωB97M-V": -12.9, "PBE0-D3(BJ)": -11.4, "r²SCAN-D4": -10.8, "ωB97M(2)": -14.6, "CCSD(T)": -14.9}, "spread_across_methods_in_powers_of_ten": 4.1, "in_ωB97M-V": {"set_by": "the products' parting", "ΔH_kJ_per_mol": 356, "log10_of_the_prefactor_of_exp(−ΔH/RT)_per_s": 19.5}}, "400 °C": {"log10_of_the_rate_per_s": {"ωB97M-V": -8.0, "PBE0-D3(BJ)": -6.7, "r²SCAN-D4": -6.3, "ωB97M(2)": -9.5, "CCSD(T)": -9.7}, "spread_across_methods_in_powers_of_ten": 3.5, "in_ωB97M-V": {"set_by": "the products' parting", "ΔH_kJ_per_mol": 355, "log10_of_the_prefactor_of_exp(−ΔH/RT)_per_s": 19.5}}}, "species": [{"species": "GeCl3(OiPr)", "name": "trichloro(isopropoxy)germane", "formula": "C3H7Cl3GeO", "spin": "singlet", "starts_relaxed": {"by the learned potential": 24, "by DFT, until clearly higher": 3}, "in_PBE0-D3(BJ)": {"bonds_to_the_centre": [{"ligand": "Cl", "count": 1, "distances_Å": {"Ge–Cl": 2.107}, "bond_order": 0.92, "relaxed_force_constant_N_per_m": 283, "ligand's_intrinsic_charge_e": -0.26}, {"ligand": "Cl", "count": 2, "distances_Å": {"Ge–Cl": 2.126}, "bond_order": 0.87, "relaxed_force_constant_N_per_m": 259, "ligand's_intrinsic_charge_e": -0.29}, {"ligand": "OiPr", "count": 1, "distances_Å": {"Ge–O": 1.731}, "bond_order": 0.82, "relaxed_force_constant_N_per_m": 446, "ligand's_intrinsic_charge_e": -0.36}], "angles_degrees": {"Cl–Ge–Cl": [107, 110, 111], "Cl–Ge–O": [107, 111]}, "centre's_charge_e": {"intrinsic": 1.2, "Bader": 2.13}, "dipole_moment_D": 2.04, "highest_filled_level_eV": -8.72, "orbital_gap_eV": 6.89, "zero_point_energy_kJ_per_mol": 269.9, "entropy_at_298_K_J_per_mol_K": 449, "strongest_harmonic_infrared_bands_[cm⁻¹,km/mol]": [[441, 101], [462, 83], [999, 189], [1134, 86], [3140, 62]], "atoms_Å": "Ge 0.000 0.000 0.000; Cl -0.891 0.954 -1.653; Cl -0.171 1.209 1.741; Cl 2.073 -0.307 -0.362; C 0.138 -3.652 0.690; C -0.409 -2.381 1.296; C -1.609 -2.610 2.185; O -0.818 -1.510 0.221; H 1.000 -3.439 0.057; H 0.448 -4.344 1.475; H -0.628 -4.136 0.082; H 0.381 -1.895 1.884; H -1.350 -3.277 3.009; H -2.417 -3.067 1.610; H -1.969 -1.668 2.599"}}, {"species": "GeCl3", "name": "germanium trichloride", "formula": "Cl3Ge", "spin": "doublet", "⟨S²⟩_in_ωB97M-V": 0.754, "starts_relaxed": {"by the learned potential": 16, "by DFT, until clearly higher": 3}, "in_PBE0-D3(BJ)": {"bonds_to_the_centre": [{"ligand": "Cl", "count": 3, "distances_Å": {"Ge–Cl": 2.149}, "bond_order": 0.96, "relaxed_force_constant_N_per_m": 230, "ligand's_intrinsic_charge_e": -0.26}], "angles_degrees": {"Cl–Ge–Cl": [109]}, "centre's_charge_e": {"intrinsic": 0.78, "Bader": 1.49}, "centre's_intrinsic_spin_population": 0.59, "dipole_moment_D": 1.15, "highest_filled_level_eV": -7.64, "orbital_gap_eV": 2.95, "zero_point_energy_kJ_per_mol": 9.8, "entropy_at_298_K_J_per_mol_K": 336, "strongest_harmonic_infrared_bands_[cm⁻¹,km/mol]": [[128, 3], [162, 4], [379, 9], [418, 183]], "atoms_Å": "Ge 0.000 0.000 0.000; Cl 1.586 -1.138 -0.899; Cl 0.638 2.044 0.179; Cl -0.378 -0.783 1.965"}}, {"species": "OiPr", "name": "isopropoxyl radical", "formula": "C3H7O", "smiles": "CC(C)[O]", "spin": "doublet", "⟨S²⟩_in_ωB97M-V": 0.754}], "run_times": ["search over shapes, conformers and spins, with the learned potential OrbMol-v2, 3 runs (4 to 15 atoms): 14 to 84 s each on 4 vCPUs (AMD EPYC).", "PBE0-D3(BJ) relaxations and vibrations, in the DFT code (15 atoms): 258 s on 8 vCPUs (AMD EPYC).", "single points in four functionals, with PBE0's charges and bond orders, in the DFT code (15 atoms): 126 s on 8 vCPUs (AMD EPYC).", "PBE0-D3(BJ) relaxations and vibrations, in the DFT code, 2 runs (4 to 11 atoms): 35 to 241 s each on 4 vCPUs (AMD EPYC).", "single points in four functionals, with PBE0's charges and bond orders, in the DFT code, 2 runs (4 to 11 atoms): 41 to 49 s each on 4 vCPUs (AMD EPYC).", "CCSD(T) in a triple-zeta basis, and MP2 in a quadruple-zeta one, in the DFT code (15 atoms): 323 s on 16 vCPUs (AMD EPYC).", "CCSD(T) in a triple-zeta basis, and MP2 in a quadruple-zeta one, in the DFT code, 2 runs (4 to 11 atoms): 48 to 95 s each on 8 vCPUs (AMD EPYC).", "PBE0-D3(BJ) single points of the two unrelaxed fragments, in the DFT code (11 atoms): 11 s on 4 vCPUs (AMD EPYC)."]}